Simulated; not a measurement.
{"material": "amorphous Si₇₈N₁₆C₆ at 2.216 g/cm³", "family": "covalent amorphous films", "design": {"base": "Si", "second": "C", "second_percent": 6, "third": "N", "third_percent": 16, "fourth": null, "fourth_percent": 0, "packing": 89}, "nominal_atomic_percent": {"C": 6.0, "N": 16.0, "Si": 78.0}, "method": "One cell of this glass, which learned potentials quenched from the melt and DFT then relaxed. One cell's values scatter about the glass's. Springs hindered gas molecules from forming while it was hot, and where there is Si they also hinder any O from bonding to C or H. The density is an input. So fast a quench leaves far more dangling bonds than a real film has, and the composition may really crystallise or unmix. VASP then calculated the cells in r²SCAN+rVV10 at one k-point, without spin. A cell counts as relaxed if no force is over 0.15 eV/Å. A learned potential proposes how the ions follow a strain or a field, and directions in which it slides are pinned. That can leave one cell's modulus a fifth too high. The moduli are Voigt's averages, an upper bound. Neighbours are counted within 0.4 Å of the sum of their covalent radii but not across four-membered rings, and their means are over the atoms other than hydrogen. The mean bond length averages each kind of bond's median, and leaves out bonds to hydrogen. The formation energy is from the elements' crystals and molecules, whose runs had their own cutoff and k-meshes, with no correction. The electrons' responses are plain r²SCAN's. The spectrum is of independent electrons on a finer mesh, with the empty bands raised by HSE06's shift. The index is at 633 nm, from ε∞ in a finite field, with that spectrum's dispersion. A defect's absorption can pull a cell's index below √ε∞.", "check_against_measurements": {"summary": "Against measurements on deposited films, at their measured densities, this method's mean error, and its root-mean-square error in a change, were: Young's modulus 15% high and 31% (9 cases, and 4 with no value); index 31% high and 76% (10 cases, and 7 with no value); dielectric constant κ 4% low and 23% (13 cases, and 1 with no value). Over amorphous materials of all sorts, they were 1% high and 2% for 50 bond lengths, and 1% high and 13% for 53 coordination numbers. The index did no better than predicting no change. No formation energy or thermal conductivity was compared.", "properties": {"Young's modulus": {"bar": "missed, with an error in a change of 31%, against a bar of 22% and 143% for predicting no change", "least_change_taken_as_resolved": "37%"}, "dielectric constant κ": {"bar": "missed, with an error in a change of 23%, against a bar of 15% and 40% for predicting no change", "least_change_taken_as_resolved": "27%"}, "mean bond length": {"bar": "missed, with an error in a change of 2.7% among films, against a bar of 2% and 22% for predicting no change", "least_change_taken_as_resolved": "4%"}, "mean coordination number": {"bar": "missed, with an error in a change of 13% (15% among films), against a bar of 10% and 69% for predicting no change", "least_change_taken_as_resolved": "17%"}}, "failed": {"refractive index": "an error in a change of 76%, against a bar of 3.5% and 18% for predicting no change"}}, "atoms_in_the_cell": {"C": 6, "N": 16, "Si": 78}, "density_g_per_cm3": 2.216, "youngs_modulus_gpa": 116.245, "mean_coordination": 3.74, "mean_bond_length_angstrom": 2.187, "formation_energy_ev_per_atom": 0.012, "pressure_gpa": -4.26, "bulk_modulus_gpa": 65.418, "shear_modulus_gpa": 48.281, "failures": [], "structure_from_the_learned_potential": {"cubic_cell_side_angstrom": 12.306, "positions_angstrom": {"C": [[7.681, 11.995, 8.09], [9.245, 0.338, 0.857], [8.867, 3.663, 8.186], [7.966, 10.863, 7.384], [7.241, 6.152, 9.414], [8.389, 3.499, 11.058]], "N": [[9.159, 10.809, 9.994], [8.64, 1.305, 0.584], [9.408, 8.483, 8.283], [3.646, 0.433, 0.515], [11.334, 1.407, 6.661], [10.91, 4.147, 9.748], [10.175, 6.239, 7.978], [7.473, 0.958, 10.443], [6.024, 2.047, 0.262], [11.795, 4.255, 6.84], [6.584, 0.525, 7.87], [10.041, 1.159, 9.357], [9.96, 6.859, 10.655], [10.824, 11.027, 7.825], [4.826, 0.793, 10.208], [6.158, 3.123, 9.139]], "Si": [[2.605, 11.95, 7.928], [6.01, 0.417, 6.161], [1.28, 5.467, 1.757], [5.509, 3.312, 7.448], [0.855, 11.811, 11.345], [6.192, 1.399, 9.352], [7.956, 1.797, 5.055], [11.362, 2.825, 3.442], [12.253, 5.082, 3.762], [9.361, 10.168, 8.358], [10.542, 4.598, 8.045], [3.137, 8.388, 5.968], [3.846, 1.522, 6.778], [2.725, 11.971, 4.016], [2.998, 9.594, 3.936], [9.085, 4.662, 0.138], [3.12, 9.053, 0.367], [0.235, 5.747, 6.052], [1.907, 2.584, 8.347], [7.813, 3.533, 6.636], [6.287, 5.489, 3.998], [10.066, 10.042, 11.245], [9.506, 4.042, 2.383], [4.184, 7.753, 10.929], [6.211, 6.593, 7.803], [2.923, 0.878, 2.055], [9.776, 9.862, 3.021], [4.53, 1.539, 11.774], [0.933, 0.691, 9.267], [6.548, 7.55, 2.666], [0.566, 6.294, 11.971], [3.011, 11.326, 11.928], [5.741, 3.189, 1.618], [10.864, 8.061, 1.75], [3.963, 5.113, 4.019], [4.24, 5.245, 7.698], [8.675, 0.103, 9.616], [1.985, 3.385, 1.101], [10.183, 11.112, 1.074], [2.753, 5.956, 5.96], [0.113, 9.69, 10.856], [9.559, 7.917, 12.017], [4.9, 5.045, 0.363], [11.65, 9.967, 6.636], [10.859, 5.378, 11.058], [9.152, 7.22, 5.076], [7.706, 6.812, 0.578], [7.521, 2.045, 11.755], [7.528, 4.221, 9.46], [3.627, 2.98, 2.915], [0.586, 1.742, 1.981], [7.496, 5.78, 5.952], [10.502, 7.695, 6.982], [2.779, 4.504, 9.42], [0.285, 2.682, 6.614], [2.162, 6.612, 10.248], [9.135, 6.997, 9.15], [5.233, 8.735, 7.174], [10.505, 1.138, 5.068], [3.418, 3.596, 11.535], [11.202, 0.439, 8.151], [0.907, 10.758, 3.199], [1.768, 8.806, 9.303], [4.244, 9.364, 9.257], [10.267, 6.199, 3.19], [7.403, 3.445, 3.271], [6.209, 6.51, 11.134], [3.494, 6.207, 2.021], [6.746, 10.319, 6.064], [7.847, 8.992, 4.152], [9.678, 2.875, 9.686], [1.649, 9.791, 7.189], [3.965, 11.608, 9.838], [11.236, 11.031, 4.515], [4.252, 8.409, 2.297], [0.066, 11.94, 1.234], [2.366, 1.905, 4.957], [0.632, 8.478, 0.506]]}}, "structure_relaxed_by_dft": {"cubic_cell_side_angstrom": 12.306, "positions_angstrom": {"C": [[7.645, 11.977, 8.08], [9.221, 0.331, 0.87], [8.875, 3.662, 8.19], [7.959, 10.853, 7.37], [7.247, 6.149, 9.452], [8.396, 3.483, 11.07]], "N": [[9.139, 10.8, 9.988], [8.619, 1.309, 0.621], [9.415, 8.479, 8.294], [3.591, 0.493, 0.473], [11.327, 1.397, 6.666], [10.905, 4.145, 9.768], [10.182, 6.239, 7.998], [7.441, 0.946, 10.442], [5.997, 2.038, 0.252], [11.805, 4.259, 6.866], [6.546, 0.506, 7.856], [10.026, 1.138, 9.355], [9.994, 6.867, 10.663], [10.83, 11.015, 7.819], [4.79, 0.815, 10.182], [6.171, 3.132, 9.135]], "Si": [[2.574, 11.936, 7.859], [5.957, 0.374, 6.123], [1.295, 5.487, 1.789], [5.526, 3.328, 7.437], [0.843, 11.829, 11.311], [6.17, 1.399, 9.326], [7.928, 1.756, 5.065], [11.387, 2.844, 3.477], [12.277, 5.094, 3.795], [9.352, 10.168, 8.342], [10.542, 4.599, 8.065], [3.155, 8.374, 5.97], [3.829, 1.615, 6.858], [2.769, 11.963, 3.939], [3.007, 9.565, 3.918], [9.105, 4.637, 0.156], [3.13, 9.085, 0.364], [0.259, 5.747, 6.089], [1.992, 2.581, 8.312], [7.831, 3.535, 6.628], [6.297, 5.469, 4.015], [10.051, 10.031, 11.232], [9.516, 4.057, 2.404], [4.212, 7.75, 10.956], [6.201, 6.591, 7.832], [2.819, 0.922, 1.992], [9.782, 9.849, 3.021], [4.496, 1.582, 11.735], [0.947, 0.701, 9.225], [6.595, 7.505, 2.676], [0.583, 6.287, 11.986], [3.005, 11.346, 11.901], [5.747, 3.15, 1.643], [10.882, 8.066, 1.754], [3.959, 5.15, 4.033], [4.246, 5.25, 7.7], [8.649, 0.095, 9.612], [1.992, 3.408, 1.077], [10.152, 11.092, 1.067], [2.743, 5.95, 5.981], [0.105, 9.703, 10.861], [9.563, 7.913, 12.03], [4.895, 5.024, 0.39], [11.66, 9.947, 6.637], [10.867, 5.369, 11.073], [9.178, 7.208, 5.086], [7.751, 6.758, 0.608], [7.504, 2.038, 11.749], [7.547, 4.219, 9.471], [3.648, 3.012, 2.948], [0.503, 1.786, 1.891], [7.507, 5.779, 5.975], [10.51, 7.686, 6.995], [2.747, 4.543, 9.397], [0.274, 2.678, 6.637], [2.192, 6.626, 10.286], [9.134, 6.998, 9.166], [5.233, 8.74, 7.193], [10.504, 1.131, 5.08], [3.398, 3.639, 11.506], [11.205, 0.427, 8.164], [0.92, 10.793, 3.175], [1.762, 8.804, 9.327], [4.25, 9.368, 9.285], [10.29, 6.212, 3.195], [7.41, 3.411, 3.285], [6.224, 6.487, 11.181], [3.505, 6.238, 2.024], [6.742, 10.302, 6.044], [7.861, 8.974, 4.154], [9.678, 2.853, 9.686], [1.652, 9.744, 7.191], [3.935, 11.622, 9.794], [11.248, 11.019, 4.505], [4.298, 8.423, 2.271], [0.026, 11.968, 1.183], [2.445, 1.874, 4.934], [0.654, 8.507, 0.509]]}}, "run_times": ["melt and quenches on learned NEPs in LAMMPS, and an anneal on PET-MAD-S 1.6, 6 runs (100 atoms): 2,193 to 2,656 s each on 4 vCPUs (Intel Xeon).", "r²SCAN+rVV10 relaxation in VASP, 6 runs (100 atoms): 493 to 890 s each on 16 vCPUs (AMD EPYC, Intel Xeon).", "r²SCAN response to a field in VASP, with no result, 3 runs: 57 to 80 s each on 16 vCPUs (AMD EPYC, Intel Xeon).", "r²SCAN+rVV10 elastic constants in VASP, 6 runs (100 atoms): 1,100 to 1,846 s each on 16 vCPUs (AMD EPYC, Intel Xeon).", "HSE06 levels in VASP, 4 runs (100 atoms): 99 to 1,147 s each on 16 vCPUs (AMD EPYC, Intel Xeon).", "r²SCAN optical spectrum in VASP, 4 runs (100 atoms): 445 to 1,044 s each on 16 vCPUs (AMD EPYC, Intel Xeon).", "r²SCAN response to a field in VASP (100 atoms): 2,138 s on 16 vCPUs (AMD EPYC).", "r²SCAN+rVV10 force constants in VASP (100 atoms): 782 s on 16 vCPUs (AMD EPYC)."]}